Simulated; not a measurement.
{"formula": "NbBr5", "space_group": "P-1", "property": "relaxed structure and ground state", "method": {"name": "PBEsol", "program": "dft", "in_general": "The crystal is relaxed with density functional theory in a plane-wave PAW code, using PBEsol, a GGA functional, with spin. DFT starts from a learned potential's guess (PET-MAD or PET-OMat) where that lies near the starting structure, and from the starting structure too where the guess goes far. A few collinear magnetic orders are tried wherever a moment survives, and the relaxation keeps the starting symmetry unless such an order lowers it. All this is at 0 K, for perfectly ordered crystals, without zero-point energy, spin–orbit coupling, a Hubbard U or long-range dispersion forces."}, "values": {"volume_Å3_per_atom": 31.66, "density_g_per_cm3": 4.3, "formation_energy_eV_per_atom": -0.856, "band_gap_eV": 1.57, "least_direct_gap_eV": 1.64, "magnetic_order": "none"}, "structure": {"cell": {"a": 6.614, "b": 7.138, "c": 9.644, "alpha": 108.98, "beta": 90.86, "gamma": 116.08}, "sites": [["Nb", "2i", 0.104, 0.2185, 0.2217], ["Br", "2i", 0.0782, 0.8205, 0.5666], ["Br", "2i", 0.1223, 0.6219, 0.8528], ["Br", "2i", 0.2391, 0.1831, 0.9555], ["Br", "2i", 0.303, 0.0044, 0.2461], ["Br", "2i", 0.4453, 0.5769, 0.3302]], "relaxed_in": "PBEsol", "starting_structure": "a measured one from the Crystallography Open Database", "before_relaxation": {"space_group": "P-1", "cell": {"a": 6.461, "b": 7.031, "c": 9.584, "alpha": 108.84, "beta": 90.89, "gamma": 116.16}, "sites": [["Nb", "2i", 0.1066, 0.2225, 0.2237], ["Br", "2i", 0.0778, 0.815, 0.5637], ["Br", "2i", 0.1233, 0.6183, 0.8526], ["Br", "2i", 0.2479, 0.1873, 0.9552], ["Br", "2i", 0.3074, 0.0057, 0.2482], ["Br", "2i", 0.4542, 0.5844, 0.3336]]}}, "measured": ["Measured at 215 K: a = 6.461 Å, b = 7.031 Å, c = 9.584 Å, α = 108.84°, β = 90.89° and γ = 116.16° (Tragl and Meyer, Zeitschrift für Kristallographie - New Crystal Structures 222, 161, 2007; COD 8102968). The relaxed volume is 4.6% larger. In the measured cell, the relaxed fractional coordinates put every atom within 0.06 Å of its measured place."], "notes_on_the_results": {"notes": ["Relaxed NbBr₅: space group P-1, 12 atoms in the primitive cell, 31.66 Å³ per atom, 4.30 g/cm³", "Neighbours: Nb has 6 Br at 2.42 to 2.70 Å [NbBr₆ octahedron, uneven bonds, angles 79 to 103°]. Br1 has 1 Nb at 2.42 Å. Br2 has 1 Nb at 2.46 Å. Br3 has 2 Nb at 2.69 and 2.70 Å (101° apart). Br4 has 1 Nb at 2.47 Å. Br5 has 1 Nb at 2.42 Å.", "The strongest bonds, judged by their lengths, form separate Nb₂Br₁₀ groups, and the shortest contact between those is Br–Br at 3.70 Å.", "Formation energy: −0.856 eV per atom, from bcc Nb (space group Im-3m) and solid Br₂ (space group Cmce).", "Magnetism: no moments survive from a start with parallel spins.", "Band gap (PBEsol): 1.57 eV, indirect, from a point near k = (0.15, −0.19, 0.11) to a point near k = (0.28, 0.19, −0.34). The least direct gap is 1.64 eV, at a point near k = (0.2, −0.21, 0.1). Here k is in the reciprocal axes of the conventional cell."]}, "run_times": {"this_calculation": ["PBEsol single point (12 atoms, 24 k-points, spin-polarised): 13 s on 4 vCPUs (AMD EPYC).", "PBEsol relaxation (12 atoms, 24 k-points, 9 steps): 21 s on 4 vCPUs (AMD EPYC).", "PBEsol relaxation (12 atoms, 120 k-points, 2 steps): 6 s on 16 vCPUs (AMD EPYC).", "PBEsol single point with band energies (12 atoms, 32 k-points, bands at 132 k-points): 7 s on 16 vCPUs (AMD EPYC).", "PBEsol single point with band energies, 2 runs (12 atoms, 32 k-points): 9 s (bands at 31 k-points) and 14 s (bands at 15 k-points) on 4 vCPUs (AMD EPYC).", "Together these used 7.3 vCPU-minutes."]}}